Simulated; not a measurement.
{"formula": "Pt3GeBi5", "space_group": "P31m", "property": "relaxed structure and formation energy", "method": {"name": "r²SCAN+rVV10", "program": "dft", "known_error": "On layered crystals in our tests, it missed measured formation enthalpies by 0.08 eV per atom and volumes by 1.9% on average. Its competing phases and elements may have used any of our builds. Put on one zero, their energies agreed within 0.13 meV per atom in nine of ten, but about one magnetic run in fifty ended in another state."}, "notes": ["A learned potential took the relaxation's first steps, and DFT finished it. No distortion of lower symmetry was looked for, except any that an order of spins or orbitals brings, so the crystal may be unstable against one.", "The values with spin–orbit coupling rest on a further run, with no atom moved. All the others leave it out. In our tests on four compounds of Pb, formation energies lay 0.12 eV per atom below measured enthalpies on average without the coupling, and 0.03 below with it.", "The hull is built from a list of measured and predicted phases of these elements, in the same method. Most of those were relaxed by a learned potential and then loosely by DFT, which in a few left the potential's cell as it was.", "In our tests the cohesive energies of 22 transition metals missed by 0.4 eV per atom on average, and a compound carries its elements' errors in proportion.", "Without spin–orbit coupling, which lowers free atoms of Tl, Pb, Bi and Po, the cohesive energy is too high.", "The states at the Fermi level are averaged over about 0.1 eV.", "A label such as Bi1 counts that element's sites, in the structure's order.", "The formation energy is relative to fcc Pt, diamond Ge and rhombohedral Bi.", "Our list of phases has no other structure of this formula, so none was compared."], "values": {"formation_energy_eV_per_atom": -0.219, "energy_above_hull_meV_per_atom": 75, "cohesive_energy_eV_per_atom": 4.13, "band_gap_eV": 0.0, "states_at_fermi_level_per_eV_per_atom": 0.4, "unenhanced_sommerfeld_coefficient_mJ_per_K2_per_mol_of_atoms": 0.94, "density_g_per_cm3": 12.72, "volume_Å3_per_atom": 24.7, "magnetic_order": "none", "formation_energy_with_spin_orbit_eV_per_atom": -0.156, "band_gap_with_spin_orbit_eV": 0.0, "states_at_fermi_level_with_spin_orbit_per_eV_per_atom": 0.41, "dimensions_of_bonding": 2, "is_polar": true, "nearest_neighbours_Å": {"Pt–Ge": 2.5, "Pt–Bi": 2.78}, "neighbours": {"Pt": "1 Ge at 2.50 Å, 5 Bi (2 at 2.78, 2 at 2.79 and 1 at 2.95 Å) and 2 Pt at 2.97 Å", "Ge": "3 Pt at 2.50 Å [distorted trigonal pyramid]", "Bi1": "3 Pt at 2.78 Å [trigonal pyramid]", "Bi2": "3 Pt (2 at 2.79 and 1 at 2.95 Å)"}, "shortest_distances_of_other_pairs_Å": {"Ge–Bi": 3.45, "Bi–Bi": 3.57}, "lowest_mixture_of_other_formulas": [{"formula": "PtBi2", "space_group": "Pbca", "share_of_atoms": 0.667, "formation_energy_eV_per_atom": -0.274, "structure_is_from": "the Materials Project"}, {"formula": "PtGeBi", "space_group": "Pbca", "share_of_atoms": 0.333, "formation_energy_eV_per_atom": -0.334, "structure_is_by_analogy": true}], "energy_above_that_mixture_meV_per_atom": 75}, "structure": {"cell": {"a": 6.564, "c": 5.958}, "sites": [["Pt", "3c", 0.2609, 0, 0], ["Ge", "1a", 0, 0, 0.3052], ["Bi", "2b", "1/3", "2/3", 0.2157], ["Bi", "3c", 0.6241, 0, 0.7092]], "relaxed_in": "r²SCAN+rVV10", "before_relaxation": {"source": "a calculated one, made by putting other elements into a structure from the Materials Project or the Crystallography Open Database and relaxing it with the learned potential PET-OMat", "space_group": "P31m", "cell": {"a": 6.669, "c": 6.047}, "sites": [["Pt", "3c", 0.2646, 0, 0], ["Ge", "1a", 0, 0, 0.2969], ["Bi", "2b", "1/3", "2/3", 0.2207], ["Bi", "3c", 0.6256, 0, 0.7129]]}}, "notes_on_the_results": {"notes": ["The strongest bonds, judged by their lengths, form layers, and the shortest contact between those is Ge–Bi at 3.45 Å.", "No lower state came from starting with parallel spins."]}, "run_times": {"relaxation_and_ground_state": ["r²SCAN+rVV10 single point, 4 runs (9 atoms): from 11 s to 16 s (both of those: 150 k-points, spin-polarised, light settings) on 4 vCPUs, summing to 57 s.", "r²SCAN+rVV10 relaxation, 2 runs (9 atoms): 13 s (576 k-points, 4 steps) and 28 s (252 k-points, 7 steps) on 16 vCPUs.", "r²SCAN+rVV10 single point with band energies (9 atoms, 252 k-points, bands at 135 k-points): 43 s on 4 vCPUs (AMD EPYC).", "r²SCAN+rVV10 single point with density of states (9 atoms, 96 k-points, 768-point k-mesh for the density of states): 25 s on 4 vCPUs (Intel Xeon 6975P-C).", "r²SCAN+rVV10+SOC single point with density of states (9 atoms, 96 k-points, 768-point k-mesh for the density of states): 3.1 min on 4 vCPUs (Intel Xeon Platinum 8259CL).", "Together these used 32 vCPU-minutes."]}}